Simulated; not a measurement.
{"formula": "Rb3Na2I3Cl2", "space_group": "I4/mmm", "property": "electric field gradients and quadrupole couplings", "method": {"name": "r²SCAN+rVV10", "program": "dft", "known_error": "In our tests on 74 crystals, 83 quadrupole couplings of various elements lay typically 10% from the measured ones, and within 25% four times in five, though small ones can be far off."}, "notes": ["The gradients are for atoms at rest. Vzz is the tensor's principal value of largest size. A coupling is the size of eQVzz/h, for the isotope's tabulated quadrupole moment Q (Stone, IAEA, INDC(NDS)-0833, 2021). A site's number counts its element's sites in the structure's order.", "Spin–orbit coupling is left out, which can move the gradients at and beside I. In our tests it moved some heavy elements' by next to nothing, and Bi's in Bi₂Se₃ by over half.", "The remaining notes are on the crystal's structure and ground state.", "The gap of a halide in r²SCAN+rVV10 is typically 25 to 35% too narrow, by our tests.", "With spin–orbit coupling a gap in r²SCAN+rVV10 is usually too narrow, so it needn't be nearer the real one than the gap without."], "structure": {"cell": {"a": 5.165, "c": 29.855}, "sites": [["Rb", "2a", 0, 0, 0], ["Rb", "4e", 0, 0, 0.3806], ["Na", "4d", 0, 0.5, 0.25], ["I", "2b", 0, 0, 0.5], ["I", "4e", 0, 0, 0.1272], ["Cl", "4e", 0, 0, 0.2742]], "relaxed_in": "r²SCAN+rVV10", "starting_structure": "a calculated one from the Alexandria database"}, "values": {"sites": {"Rb1": {"Vzz_1e21_V_per_m2": 0.57, "asymmetry": 0.0, "isotope": "87Rb", "quadrupole_coupling_size_MHz": 1.84, "highest_NQR_line_MHz": 0.922}, "Rb2": {"Vzz_1e21_V_per_m2": -1.36, "asymmetry": 0.0, "isotope": "87Rb", "quadrupole_coupling_size_MHz": 4.4, "highest_NQR_line_MHz": 2.2}, "Na": {"Vzz_1e21_V_per_m2": 1.45, "asymmetry": 0.0, "isotope": "23Na", "quadrupole_coupling_size_MHz": 3.64, "highest_NQR_line_MHz": 1.82}, "I1": {"Vzz_1e21_V_per_m2": -2.02, "asymmetry": 0.0, "isotope": "127I", "quadrupole_coupling_size_MHz": 33.7, "highest_NQR_line_MHz": 10.1}, "I2": {"Vzz_1e21_V_per_m2": 0.64, "asymmetry": 0.0, "isotope": "127I", "quadrupole_coupling_size_MHz": 10.7, "highest_NQR_line_MHz": 3.2}, "Cl": {"Vzz_1e21_V_per_m2": -2.34, "asymmetry": 0.0, "Vzz_axis": "along c", "isotope": "35Cl", "quadrupole_coupling_size_MHz": 4.62, "highest_NQR_line_MHz": 2.31}}}, "ground_state": {"method": "r²SCAN+rVV10", "program": "dft", "energy_above_hull_meV_per_atom": 63, "magnetic_order": "none"}, "notes_on_the_results": {"notes": ["By Löwdin's projections, Cl's p orbital along the axis of Vzz holds 1.96 electrons, and the two across it 1.92 each on average. These counts move charge from anions to cations, so they compare only between sites with like neighbours, and to about 0.03 electron. In our tests an imbalance of under 0.2 electron followed the gradient poorly."]}, "run_times": {"this_property": ["r²SCAN+rVV10 single point with electric field gradients (10 atoms, 100 k-points): 31 s on 4 vCPUs (Intel Xeon).", "r²SCAN+rVV10 single point (10 atoms, 100 k-points): 42 s on 4 vCPUs (Intel Xeon).", "Together these used 4.9 vCPU-minutes."]}}